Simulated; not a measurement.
{"formula": "Sr2GeO4", "space_group": "I4/mmm", "property": "band gap", "method": {"name": "HSE06, without phonons or spin–orbit coupling, but for the values that name the coupling", "program": "dft", "known_error": "In our tests on crystals other than halides to which it gave 4 to 6 eV, HSE06 missed 14 measured band gaps by 0.4 eV on average, nearly always too narrow, and 28 edges of absorption by as much, either way."}, "notes": ["Coordinates of k are in the reciprocal axes of the conventional cell."], "values": {"band_gap_eV": 4.59, "gap_type": "indirect", "valence_top_at": "zone-boundary point k = (0.5, 0.5, 0)", "conduction_bottom_at": "Γ", "least_direct_gap_eV": 5.0, "least_direct_gap_at": "Γ", "band_gap_with_spin_orbit_eV": 4.59}, "structure": {"cell": {"a": 3.835, "c": 12.348}, "sites": [["Sr", "4e", 0, 0, 0.3557], ["Ge", "2a", 0, 0, 0], ["O", "4c", 0, 0.5, 0], ["O", "4e", 0, 0, 0.1536]], "relaxed_in": "r²SCAN", "starting_structure": "a calculated one from the Open Quantum Materials Database"}, "ground_state": {"method": "r²SCAN", "program": "dft", "energy_above_hull_meV_per_atom": 75, "band_gap_eV": 3.54, "magnetic_order": "none"}, "notes_on_the_results": {"notes": ["Spin–orbit coupling doesn't change the gap in r²SCAN on this structure, and so is taken not to change HSE06's.", "The remaining notes are on the crystal's structure and ground state.", "The crystal lies 75 meV per atom above another structure of this formula, one from the Materials Project in space group Pna2_1."]}, "run_times": {"this_property": ["HSE06 single point with band energies (7 atoms, 75 k-points, bands at 5 k-points): 8 s on 16 vCPUs (AMD EPYC).", "r²SCAN+SOC single point with band energies (7 atoms, 100 k-points, with a search for the band edges over many further k-points): 7 s on 16 vCPUs (AMD EPYC).", "Together these used 4.0 vCPU-minutes.", "Of these, the runs added for a study of the band edges with spin–orbit coupling (methods run: r²SCAN+SOC) used 1.9 vCPU-minutes.", "A calculation may also rest on runs that weren't added for it."]}}